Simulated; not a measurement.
{"formula": "C4H6O6Zn", "space_group": "P2_1/c", "property": "phonon spectrum", "method": {"name": "harmonic phonons by finite displacements in r²SCAN+rVV10", "program": "The DFT code for the forces and phonopy 4.13 for the interpolation, with our own scripts for the force constants and sums", "known_error": "In our tests of r²SCAN on insulators without moments, the highest optical frequency at Γ, without any longitudinal shift, was typically 1.3% from the measured one (91 crystals) and the entropy at 298 K 1.2% (62), with nine in ten within about 6 and 4%, but one soft polar mode was 30% too low."}, "notes": ["The force constants are from frozen waves at 8 distinct wavevectors, on a superlattice that is at least 6 Å across.", "The LO–TO splitting is from Born charges and ε∞ found by perturbation theory with r²SCAN.", "The optical frequencies at Γ are without the shift of the longitudinal modes.", "The sums over the modes are given whether or not the crystal survives to each temperature, and leave out anharmonicity and thermal expansion.", "An instability between the calculated wavevectors could be missed, as could a weak one to a uniform strain.", "The Debye temperature is that of a Debye spectrum with the same mean frequency, and can lie far from the usual one, which rests on the sound waves.", "The dispersion's lines are in the reciprocal axes of the conventional cell, and run from Γ up to the wave that doubles the primitive cell. A point with * is interpolated, which is least sure for the lowest branches, and can make a real mode imaginary. At ζ = 0 the longitudinal modes have their shift for that direction. On a superlattice under 10 Å across, a low mode with * can be off by half or more, as one was in our test of HfVGe. Only the lowest and the highest modes are listed, and … stands for the rest.", "Wavevectors q are in the reciprocal axes of the conventional cell.", "The remaining notes are on the crystal's structure and ground state.", "The gap in r²SCAN+rVV10 is typically 20 to 30% too narrow, by our tests."], "caution": "Some of these results are doubtful; see the notes after them.", "structure": {"cell": {"a": 3.319, "b": 10.155, "c": 8.812, "beta": 95.94}, "sites": [["Zn", "2a", 0, 0, 0], ["H", "4e", 0.1684, 0.1308, 0.5645], ["H", "4e", 0.4478, 0.2084, 0.9231], ["H", "4e", 0.5248, 0.6773, 0.3923], ["C", "4e", 0.0854, 0.0558, 0.4794], ["C", "4e", 0.1627, 0.0804, 0.3191], ["O", "4e", 0.0524, 0.5084, 0.7234], ["O", "4e", 0.335, 0.1869, 0.288], ["O", "4e", 0.502, 0.1396, 0.0051]], "relaxed_in": "r²SCAN+rVV10", "starting_structure": "a measured one from the Crystallography Open Database"}, "values": {"has_imaginary_modes": false, "highest_frequency_cm-1": 3219, "optical_frequencies_at_gamma_cm-1": [42, 77, 77, 81, 91, 103, 109, 119, 136, 140, 146, 152, 152, 168, 182, 191, 193, 194, 199, 201, 202, 218, 231, 241, 243, 245, 273, 293, 303, 342, 352, 358, 360, 362, 383, 420, 430, 483, 485, 622, 622, 648, 650, 699, 700, 760, 767, 796, 796, 875, 876, 876, 876, 884, 897, 902, 914, 916, 917, 981, 983, 986, 989, 999, 1002, 1006, 1006, 1012, 1014, 1226, 1227, 1309, 1316, 1404, 1409, 1435, 1440, 1556, 1562, 1601, 1604, 1626, 1638, 1639, 1660, 1682, 1691, 2893, 2903, 2940, 3032, 3163, 3171, 3172, 3176, 3182, 3184, 3200, 3208], "highest_longitudinal_frequency_at_gamma_cm-1": 3218, "frequencies_at_zone_boundary_cm-1": {"q = (0, 1/2, 0)": [30, 30, 53, 53, 69, 69, 79, 79, 114, 114, 128, 128, 142, 142, 153, 153, 175, 175, 192, 192, 197, 197, 200, 200, 221, 221, 243, 243, 282, 282, 293, 293, 347, 347, 358, 358, 378, 378, 425, 425, 484, 484, 622, 622, 649, 649, 700, 700, 763, 763, 796, 796, 876, 876, 878, 878, 888, 888, 910, 910, 917, 917, 981, 981, 988, 988, 1001, 1001, 1006, 1006, 1013, 1013, 1227, 1227, 1312, 1312, 1410, 1410, 1438, 1438, 1579, 1579, 1612, 1612, 1633, 1633, 1652, 1652, 1686, 1686, 2898, 2898, 3028, 3028, 3167, 3167, 3175, 3175, 3181, 3181, 3205, 3205], "q = (0, 0, 1/2)": [38, 38, 64, 64, 74, 74, 99, 99, 110, 110, 138, 138, 149, 149, 156, 156, 182, 182, 191, 191, 197, 197, 207, 207, 224, 224, 235, 235, 271, 271, 284, 284, 295, 295, 354, 354, 380, 380, 449, 449, 505, 505, 615, 615, 648, 648, 705, 705, 769, 769, 796, 796, 874, 874, 877, 877, 884, 884, 914, 914, 933, 933, 983, 983, 986, 986, 1001, 1001, 1003, 1003, 1016, 1016, 1226, 1226, 1312, 1312, 1424, 1424, 1438, 1438, 1560, 1560, 1605, 1605, 1631, 1631, 1649, 1649, 1688, 1688, 2932, 2932, 2968, 2968, 3171, 3171, 3177, 3177, 3190, 3190, 3216, 3216], "q = (0, 1/2, 1/2)": [44, 44, 70, 70, 78, 78, 95, 95, 106, 106, 140, 140, 147, 147, 159, 159, 185, 185, 192, 192, 200, 200, 202, 202, 217, 217, 237, 237, 271, 271, 281, 281, 308, 308, 346, 346, 381, 381, 447, 447, 505, 505, 615, 615, 648, 648, 704, 704, 768, 768, 796, 796, 876, 876, 877, 877, 883, 883, 914, 914, 931, 931, 984, 984, 986, 986, 1000, 1000, 1004, 1004, 1016, 1016, 1226, 1226, 1312, 1312, 1414, 1414, 1438, 1438, 1582, 1582, 1595, 1595, 1637, 1637, 1642, 1642, 1687, 1687, 2930, 2930, 2970, 2970, 3172, 3172, 3175, 3175, 3192, 3192, 3208, 3208], "q = (1/2, 0, 0)": [73, 88, 90, 96, 114, 115, 128, 143, 145, 146, 146, 154, 157, 165, 165, 178, 182, 186, 189, 197, 203, 247, 252, 256, 257, 258, 263, 269, 270, 280, 283, 303, 308, 334, 356, 360, 373, 387, 426, 430, 480, 481, 620, 623, 664, 665, 696, 697, 755, 758, 799, 799, 874, 882, 884, 893, 916, 916, 925, 929, 946, 958, 996, 997, 1012, 1014, 1021, 1023, 1028, 1031, 1033, 1042, 1226, 1227, 1308, 1313, 1395, 1398, 1422, 1423, 1544, 1557, 1564, 1569, 1623, 1624, 1635, 1638, 1689, 1691, 2888, 2892, 2907, 2919, 3155, 3159, 3169, 3170, 3177, 3179, 3180, 3184], "q = (1/2, 1/2, 0)": [79, 79, 93, 93, 113, 113, 138, 138, 141, 141, 148, 148, 162, 162, 168, 168, 194, 194, 200, 200, 215, 215, 252, 252, 257, 257, 268, 268, 278, 278, 292, 292, 322, 322, 359, 359, 380, 380, 428, 428, 481, 481, 622, 622, 664, 664, 696, 696, 756, 756, 799, 799, 875, 875, 891, 891, 914, 914, 933, 933, 948, 948, 1003, 1003, 1004, 1004, 1024, 1024, 1030, 1030, 1038, 1038, 1227, 1227, 1310, 1310, 1396, 1396, 1422, 1422, 1551, 1551, 1567, 1567, 1623, 1623, 1637, 1637, 1690, 1690, 2889, 2889, 2914, 2914, 3157, 3157, 3170, 3170, 3177, 3177, 3183, 3183], "q = (1/2, 0, 1/2)": [85, 85, 115, 115, 131, 131, 142, 142, 147, 147, 156, 156, 164, 164, 168, 168, 184, 184, 194, 194, 209, 209, 227, 227, 252, 252, 265, 265, 268, 268, 301, 301, 328, 328, 344, 344, 373, 373, 441, 441, 499, 499, 616, 616, 666, 666, 694, 694, 758, 758, 799, 799, 878, 878, 887, 887, 913, 913, 934, 934, 944, 944, 1002, 1002, 1009, 1009, 1024, 1024, 1032, 1032, 1038, 1038, 1226, 1226, 1310, 1310, 1395, 1395, 1423, 1423, 1554, 1554, 1562, 1562, 1629, 1629, 1632, 1632, 1690, 1690, 2898, 2898, 2907, 2907, 3161, 3161, 3167, 3167, 3177, 3177, 3182, 3182], "q = (1/2, 1/2, 1/2)": [86, 86, 112, 112, 134, 134, 140, 140, 145, 145, 158, 158, 161, 161, 172, 172, 183, 183, 194, 194, 212, 212, 228, 228, 255, 255, 258, 258, 276, 276, 292, 292, 332, 332, 344, 344, 372, 372, 441, 441, 499, 499, 616, 616, 666, 666, 694, 694, 758, 758, 799, 799, 876, 876, 888, 888, 915, 915, 926, 926, 953, 953, 995, 995, 1012, 1012, 1023, 1023, 1033, 1033, 1037, 1037, 1227, 1227, 1311, 1311, 1395, 1395, 1423, 1423, 1557, 1557, 1558, 1558, 1629, 1629, 1632, 1632, 1690, 1690, 2897, 2897, 2908, 2908, 3161, 3161, 3166, 3166, 3178, 3178, 3181, 3181]}, "dispersion_cm-1": {"(ζ, 0, 0)": {"ζ = 0": [0, 0, 0, 42, 77, 81, 89, 91, 103, 118, 119, 136, 140, 146, 152, 156, 168, "…", 3176, 3183, 3184, 3200, 3208], "ζ = 1/4*": [49, 57, 77, 87, 102, 107, 110, 114, 132, 136, 137, 144, 146, 154, 156, "…", 3175, 3179, 3181, 3186, 3195], "ζ = 1/2": [73, 88, 90, 96, 114, 115, 128, 143, 145, 146, 146, 154, 157, 165, 165, "…", 3170, 3177, 3179, 3180, 3184]}, "(0, ζ, 0)": {"ζ = 0": [0, 0, 0, 42, 77, 79, 81, 91, 103, 109, 119, 140, 145, 152, 152, 157, 168, "…", 3176, 3182, 3184, 3203, 3208], "ζ = 1/4*": [17, 28, 36, 40, 73, 77, 79, 91, 107, 110, 118, 140, 143, 148, 152, "…", 3176, 3182, 3183, 3204, 3207], "ζ = 1/2": [30, 30, 53, 53, 69, 69, 79, 79, 114, 114, 128, 128, 142, 142, 153, 153, 175, 175, 192, 192, 197, 197, 200, 200, 221, 221, 243, 243, 282, 282, "…", 3028, 3028, 3167, 3167, 3175, 3175, 3181, 3181, 3205, 3205]}, "(0, 0, ζ)": {"ζ = 0": [0, 0, 0, 42, 77, 78, 81, 93, 103, 109, 119, 136, 140, 146, 152, 152, 168, "…", 3178, 3184, 3200, 3208, 3215], "ζ = 1/4*": [20, 31, 48, 74, 77, 85, 89, 99, 102, 113, 114, 125, 146, 149, 149, "…", 3178, 3186, 3196, 3213, 3215], "ζ = 1/2": [38, 38, 64, 64, 74, 74, 99, 99, 110, 110, 138, 138, 149, 149, 156, 156, 182, 182, 191, 191, 197, 197, 207, 207, 224, 224, 235, 235, 271, 271, "…", 2968, 2968, 3171, 3171, 3177, 3177, 3190, 3190, 3216, 3216]}}, "density_of_states": {"bin_width_cm-1": 200, "percent_of_modes": [20, 17, 4, 10, 13, 7, 5, 7, 6, 0, 0, 0, 0, 0, 4, 7, 0]}, "mean_frequency_cm-1": 979, "mean_frequency_by_element_cm-1": {"Zn": 165, "H": 1659, "C": 905, "O": 484}, "debye_temperature_of_the_mean_frequency_K": 1878, "widest_gap_cm-1": 1195, "branch_groups": [{"branches": 38, "range_cm-1": [0, 389], "kinetic_energy_percent": {"O": 61, "C": 18, "Zn": 15}}, {"branches": 2, "range_cm-1": [420, 450], "kinetic_energy_percent": {"O": 72, "C": 21}}, {"branches": 2, "range_cm-1": [480, 505], "kinetic_energy_percent": {"O": 75, "C": 16}}, {"branches": 2, "range_cm-1": [615, 623], "kinetic_energy_percent": {"O": 48, "C": 39, "H": 13}}, {"branches": 2, "range_cm-1": [648, 666], "kinetic_energy_percent": {"C": 59, "H": 26, "O": 15}}, {"branches": 2, "range_cm-1": [694, 721], "kinetic_energy_percent": {"O": 65, "C": 28}}, {"branches": 2, "range_cm-1": [754, 771], "kinetic_energy_percent": {"O": 58, "C": 28, "H": 13}}, {"branches": 2, "range_cm-1": [796, 802], "kinetic_energy_percent": {"C": 85, "O": 12}}, {"branches": 10, "range_cm-1": [873, 958], "kinetic_energy_percent": {"H": 77, "C": 16}}, {"branches": 10, "range_cm-1": [981, 1042], "kinetic_energy_percent": {"H": 65, "O": 19, "C": 16}}, {"branches": 2, "range_cm-1": [1226, 1228], "kinetic_energy_percent": {"H": 77, "C": 16}}, {"branches": 2, "range_cm-1": [1308, 1316], "kinetic_energy_percent": {"H": 68, "C": 28}}, {"branches": 4, "range_cm-1": [1392, 1448], "kinetic_energy_percent": {"C": 65, "O": 31}}, {"branches": 8, "range_cm-1": [1544, 1660], "kinetic_energy_percent": {"H": 47, "C": 37, "O": 16}}, {"branches": 2, "range_cm-1": [1682, 1691], "kinetic_energy_percent": {"C": 88, "H": 11}}, {"branches": 4, "range_cm-1": [2886, 3032], "kinetic_energy_percent": {"H": 93}}, {"branches": 8, "range_cm-1": [3155, 3219], "kinetic_energy_percent": {"H": 93}}], "zero_point_energy_meV_per_atom": 182.1, "vibrational_free_energy_meV_per_atom": {"50 K": 182, "100 K": 181, "200 K": 175, "298 K": 165, "600 K": 111, "1000 K": -1}, "vibrational_entropy_J_per_K_mol_atoms": {"50 K": 0.9, "100 K": 3.2, "200 K": 8.0, "298 K": 12.0, "600 K": 21.9, "1000 K": 31.4}, "isochoric_heat_capacity_J_per_K_mol_atoms": {"50 K": 2.0, "100 K": 5.1, "200 K": 8.7, "298 K": 11.4, "600 K": 16.9, "1000 K": 20.3}, "isochoric_specific_heat_at_298_K_J_per_g_K": 0.899, "mean_on_site_force_constant_N_per_m": {"Zn": 158, "H": 224, "C": 839, "O": 454}, "rms_displacement_along_one_axis_at_298_K_Å": {"Zn": 0.11, "H": 0.17, "C": 0.11, "O": 0.121}, "rms_displacement_along_one_axis_at_0_K_Å": {"Zn": 0.048, "H": 0.131, "C": 0.06, "O": 0.066}, "rms_displacement_by_axis_at_298_K_Å": {"Zn": {"a": 0.116, "b": 0.126, "c": 0.083}, "H": {"a": 0.204, "b": 0.161, "c": 0.137}, "C": {"a": 0.124, "b": 0.119, "c": 0.081}, "O": {"a": 0.144, "b": 0.117, "c": 0.094}}}, "ground_state": {"method": "r²SCAN+rVV10", "program": "dft", "energy_above_hull_meV_per_atom": 121, "magnetic_order": "none"}, "notes_on_the_results": {"notes": ["The zone's boundary is listed only where a wave doubles the cell. The softest mode there has 41% of its kinetic energy on O, 37% on Zn and 19% on C, and moves the atoms mostly along a.", "The displacements are rough, since they rest on long waves that slide layers, chains or molecules past one another."]}, "run_times": {"this_property": ["r²SCAN+rVV10 single point, 241 runs: from 6 s (34 atoms, 64 k-points) to 29 s (68 atoms, 32 k-points) on 16 vCPUs (AMD EPYC), summing to 78 min.", "r²SCAN DFPT permittivity and Born charges with their ground state (34 atoms, 40 k-points, further k-points of its own for the field's response): 18 s on 16 vCPUs (AMD EPYC).", "phonopy, phonon spectrum and thermal properties from given force constants (34 atoms): 12 s on 4 vCPUs (AMD EPYC).", "phonopy, phonon density of states from given force constants (34 atoms): 5 s on 4 vCPUs (AMD EPYC).", "phonopy, phonon dispersion from given force constants (34 atoms): 2 s on 4 vCPUs (AMD EPYC).", "Together these used 21 vCPU-hours."]}}